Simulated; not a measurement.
{"formula": "CeRh2P2", "space_group": "P4/nmm", "property": "surface energy and work function", "of": {"face": "(1 0 0)", "termination": "CeRh2P2, with CeRh2P2 at 2.09 Å beneath it as cut"}, "method": {"name": "r²SCAN on a slab", "program": "dft", "known_error": "In our r²SCAN tests on four faces of Fe and Ni, work functions were 0.25 to 1.0 eV too low, and Fe's mean surface energy matched measurement; other magnets' are untested."}, "notes": ["The slab was started in the crystal's magnetic order, and no other was tried at the face.", "Its f electrons can settle in other orbitals than the crystal's, which isn't checked directly. In our tests that moved a metal's surface energy by about 0.1 J/m², and made an oxide's far too high.", "The surface stress is rough: in our test on one face of a metal, it went from 0.8 to 1.9 N/m with the mesh and the thickness.", "The moments are sizes, for each element's outermost atoms, however deep those lie. Each is within a sphere whose radius is about 0.4 of its atom's shortest bond, so a change in that bond at the face changes the value by that alone.", "The cut breaks 15.2 Ce–P (3.10 to 3.17 Å), 15.2 Ce–Rh (3.19 to 3.21 Å), 10.1 Rh–P (2.34 to 2.46 Å) and 5.1 Rh–Rh (2.94 to 2.96 Å) bonds per nm², for the two new faces together.", "The slab is bare and stoichiometric. A learned potential (PET-OMat) chose its cut and starting positions, from which r²SCAN relaxed it. A reconstruction may have been missed, and no other thickness was tried.", "The remaining notes are on the crystal's structure and ground state.", "r²SCAN leaves the 4f electron of trivalent Ce at the Fermi level, which can make an insulator a metal. A partly filled 4f shell has several states in r²SCAN, and a calculation can end in one that is up to 0.1 eV per atom above the lowest.", "r²SCAN can give a metal moments that are too large, or that the real one lacks, and can choose the wrong order."], "caution": "Some of these results are doubtful; see the notes after them.", "values": {"surface_energy_J_per_m2": 1.11, "work_function_eV": 3.89, "tensile_surface_stress_averaged_over_directions_N_per_m": 2.1, "outer_atoms_move_out_from_slab_middle_A": {"P": {"least": -0.12, "greatest": 0.3}, "Ce": -0.06, "Rh": {"least": -0.45, "greatest": 0.09}}, "moment_within_spheres_of_topmost_atoms_μB": {"Ce": 0.99}, "their_moment_within_spheres_in_the_crystal_μB": {"Ce": 0.75}}, "structure": {"origin_choice": 2, "cell": {"a": 4.172, "c": 9.455}, "sites": [["Ce", "2c", 0.25, 0.25, 0.2578], ["Rh", "2a", 0.75, 0.25, 0], ["Rh", "2c", 0.25, 0.25, 0.611], ["P", "2b", 0.75, 0.25, 0.5], ["P", "2c", 0.25, 0.25, 0.8621]], "relaxed_in": "r²SCAN", "starting_structure": "a calculated one from the Materials Project", "slab": {"atoms": 60, "thickness_A": 12.5, "surface_cell": {"a": 8.34, "b": 9.46, "gamma": 90.0}}}, "ground_state": {"method": "r²SCAN", "program": "dft", "energy_above_hull_meV_per_atom": 0, "magnetic_order": "antiferromagnetic"}, "notes_on_the_results": {"notes": ["Those differ slightly, which adds to the error of any difference between the runs, and can by itself fail a check.", "The remaining notes are on the crystal's structure and ground state.", "Learned potentials relaxed some other structures of this formula and put them higher, and DFT didn't calculate them, so one may still be lower.", "In its magnetic order, a distortion strains the crystal by up to 0.3%, which is averaged out in the structure that is given."]}, "run_times": {"this_property": ["The learned potential PET-OMat, first guess at the structure, which DFT may not use (20 atoms): 9 s on 4 vCPUs (AMD EPYC).", "The learned potential PET-OMat, screening and relaxations of candidate slabs, 4 runs: from 43 s (at most 96 atoms, 1 face) to 4.0 min (at most 125 atoms, 6 faces) on 16 vCPUs (AMD EPYC), summing to 8.4 min.", "r²SCAN relaxation in a fixed cell, 3 runs (spin-polarised, cell with vacuum): from 3.4 min (40 atoms, 49 k-points, 4 steps) to 10 min (60 atoms, 28 k-points, 8 steps) on 16 vCPUs (AMD EPYC), summing to 18 min.", "r²SCAN single point, 6 runs (spin-polarised): from 95 s (20 atoms, 700 k-points) to 12 min (60 atoms, 42 k-points, cell with vacuum) on 16 vCPUs (AMD EPYC), summing to 36 min.", "r²SCAN relaxation in a fixed cell, with its SCF unconverged (40 atoms, 49 k-points, spin-polarised, cell with vacuum): 35 min on 16 vCPUs (AMD EPYC).", "r²SCAN relaxation in a fixed cell (40 atoms, 49 k-points, spin-polarised, cell with vacuum, 4 steps): 93 min on 32 vCPUs (AMD EPYC).", "r²SCAN relaxation in a fixed cell (40 atoms, 49 k-points, spin-polarised, cell with vacuum, 5 steps): 50 min on 16 vCPUs (AMD EPYC).", "r²SCAN single point, with its SCF unconverged, 2 runs (40 atoms, 100 k-points, spin-polarised, cell with vacuum): 86 to 87 min each on 16 vCPUs (AMD EPYC).", "r²SCAN single point, 2 runs (40 atoms, 100 k-points, spin-polarised, cell with vacuum): 2.0 to 2.6 h each on 32 vCPUs (Intel Xeon).", "Together these used 284 vCPU-hours.", "These runs were for 5 cuts of its faces together."]}}